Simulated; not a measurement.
{"formula": "K2NaInP2", "space_group": "Ibam", "property": "Seebeck coefficient against doping and temperature", "of": {"carriers": "electrons"}, "method": {"name": "Boltzmann equation at a constant relaxation time, on r²SCAN's bands with spin–orbit coupling and without rVV10", "program": "The DFT code and BoltzTraP2 26.3.1", "known_error": "In our only tests with gaps over 1 eV in r²SCAN, on three oxides and TiCoSb, whose gaps reach 2.2 eV, it fell short of all 14 measured coefficients, typically by a third."}, "notes": ["BoltzTraP2 interpolated the bands from 154 k-points that symmetry leaves distinct, and misses further points near the edges by about 1 meV.", "Each mass is that of one parabolic band with as many electrons and the same conductivity or Seebeck coefficient.", "The values without an axis are for grains of all orientations side by side.", "While one sign of carrier conducts, the coefficient depends on how the relaxation time changes with energy, and not on its length. The second set of values has scattering in proportion to the density of states, which in doped crystals missed measurements by more, nearly always falling short, and sometimes had the wrong sign.", "Doping only moves the Fermi level in the static crystal's bands, which is crude at 10²¹ per cm³. Phonon drag and polarons are left out, and whether the crystal can be so doped or so heated isn't calculated.", "The remaining notes are on the crystal's structure and ground state.", "The gap in r²SCAN+rVV10 is typically 20 to 30% too narrow, by our tests."], "caution": "Some of these results are doubtful; see the notes after them.", "structure": {"cell": {"a": 6.591, "b": 14.84, "c": 6.591}, "sites": [["K", "8j", 0.2369, 0.1765, 0], ["Na", "4a", 0, 0, 0.25], ["In", "4b", 0.5, 0, 0.25], ["P", "8j", 0.2167, 0.4004, 0]], "relaxed_in": "r²SCAN+rVV10", "starting_structure": "a measured one from the Crystallography Open Database"}, "values": {"net_doping_per_cm3": [1e+18, 1e+19, 1e+20, 1e+21], "seebeck_coefficient_microvolt_per_K": {"300 K": [-288, -117, -71, -68], "600 K": [-413, -235, -151, -109], "900 K": [-557, -368, -230, -136]}, "seebeck_coefficient_with_scattering_by_density_of_states_microvolt_per_K": {"300 K": [-238, -75, 60, 10], "600 K": [-329, -144, 4, 38], "900 K": [-416, -223, -55, 31]}, "seebeck_coefficient_by_axis_microvolt_per_K": {"a": {"300 K": [-287, -117, -73, -58], "600 K": [-412, -234, -149, -100], "900 K": [-552, -363, -224, -128]}, "b": {"300 K": [-288, -117, -65, -28], "600 K": [-406, -226, -124, -58], "900 K": [-524, -333, -185, -85]}, "c": {"300 K": [-288, -117, -73, -92], "600 K": [-420, -244, -175, -135], "900 K": [-586, -398, -264, -159]}}, "conductivity_over_relaxation_time_1e18_per_ohm_m_s": {"300 K": [0.13, 1.3, 8.0, 36], "600 K": [0.11, 1.0, 6.5, 34], "900 K": [0.068, 0.65, 5.1, 31]}, "conductivity_over_relaxation_time_by_axis_1e18_per_ohm_m_s": {"a": {"300 K": [0.13, 1.2, 7.8, 33], "600 K": [0.1, 0.98, 6.3, 31], "900 K": [0.065, 0.62, 4.8, 28]}, "b": {"300 K": [0.13, 1.2, 7.9, 23], "600 K": [0.1, 0.96, 5.9, 20], "900 K": [0.059, 0.57, 4.1, 18]}, "c": {"300 K": [0.14, 1.3, 8.4, 50], "600 K": [0.12, 1.1, 7.3, 50], "900 K": [0.079, 0.76, 6.3, 48]}}, "undoped_seebeck_coefficient_microvolt_per_K": {"900 K": -780}, "undoped_seebeck_coefficient_with_scattering_by_density_of_states_microvolt_per_K": {"900 K": -886}, "undoped_seebeck_coefficient_by_axis_microvolt_per_K": {"a": {"900 K": -629}, "b": {"900 K": -958}, "c": {"900 K": -793}}, "undoped_conductivity_over_relaxation_time_1e18_per_ohm_m_s": {"900 K": 0.0003}, "undoped_conductivity_over_relaxation_time_by_axis_1e18_per_ohm_m_s": {"a": {"900 K": 0.00031}, "b": {"900 K": 0.00024}, "c": {"900 K": 0.00034}}, "undoped_carriers_of_each_sign_per_cm3": {"900 K": 3900000000000000.0}, "fermi_level_above_the_conduction_band_bottom_eV": {"300 K": [-0.02, 0.07, 0.25, 0.4], "600 K": [-0.11, 0.02, 0.2, 0.38], "900 K": [-0.26, -0.08, 0.12, 0.35]}, "conductivity_mass_in_electron_masses": {"300 K": [0.21, 0.22, 0.35, 0.79], "600 K": [0.26, 0.28, 0.43, 0.84], "900 K": [0.42, 0.43, 0.56, 0.9]}, "seebeck_mass_in_electron_masses": {"300 K": [0.2, 0.2, 0.52, 2.3], "600 K": [0.27, 0.3, 0.67, 2.0], "900 K": [0.54, 0.58, 0.89, 1.8]}, "highest_power_factor_over_relaxation_time_1e10_W_per_m_K2_s": {"300 K": 16, "600 K": 40, "900 K": 58}, "doping_at_that_power_factor_per_cm3": {"300 K": 1e+21, "600 K": 1e+21, "900 K": 1e+21}, "seebeck_coefficient_at_that_power_factor_microvolt_per_K": {"300 K": -68, "600 K": -109, "900 K": -136}, "with_a_coefficient_of_at_least_100_microvolt_per_K": {"highest_power_factor_over_relaxation_time_1e10_W_per_m_K2_s": {"300 K": 1.8}, "doping_at_that_power_factor_per_cm3": {"300 K": 7e+18}, "seebeck_coefficient_at_that_power_factor_microvolt_per_K": {"300 K": -136}}, "gap_of_these_bands_eV": 1.65}, "ground_state": {"method": "r²SCAN+rVV10", "program": "dft", "energy_above_hull_meV_per_atom": 0, "magnetic_order": "none"}, "notes_on_the_results": {"notes": ["The bands have a gap of 1.65 eV, against a gap of 1.65 eV without spin–orbit coupling.", "Within 0.3 eV of their bottom, the conduction bands have minima at Γ (one valley) and at a point near k = (0, 1, 0.2) (2 valleys, 0.25 eV higher). Here k is in the reciprocal axes of the conventional cell. Valleys with a barrier of under 15 meV between them count as one.", "The undoped values hang on the gap, and the coefficient above all on the assumption that electrons and holes have the same relaxation time. At 900 K they hold only for a perfect crystal, since a real one's defects can outnumber so few carriers. At 900 K the coefficient can be tens of μV/K off, since the sums count no state over 18 kT from the Fermi level. At 300 and 600 K the gap is too wide for the sums to give them.", "The highest power factor is sought among the dopings of 10¹⁷ to 10²¹ per cm³ that give the coefficient the carriers' own sign, and leave the Fermi level within 0.5 eV of the gap. At 300, 600 and 900 K it is still rising at one of those limits. At 300 K its coefficient is under 100 μV/K in size, so the carriers' own conduction of heat would leave a poor thermoelectric."]}, "run_times": {"this_property": ["r²SCAN single point, 2 runs (12 atoms): 7 s (32 k-points) and 11 s (128 k-points) on 4 vCPUs (AMD EPYC).", "r²SCAN single point with band energies (12 atoms, 32 k-points, bands at 60 k-points): 9 s on 16 vCPUs (AMD EPYC).", "r²SCAN single point with band energies (12 atoms, 32 k-points, bands at 8 k-points): 8 s on 4 vCPUs (AMD EPYC).", "r²SCAN+SOC single point with band energies, 3 runs (12 atoms, 32 k-points): from 16 s (bands at 30 k-points) to 31 s (bands at 101 k-points) on 16 vCPUs (Intel Xeon), summing to 70 s.", "BoltzTraP2, band interpolation and Boltzmann transport (12 atoms, 10 bands, 154 irreducible k-points): 3 s on 4 vCPUs (AMD EPYC).", "BoltzTraP2, band interpolation and search for valleys (12 atoms, 10 bands, 154 irreducible k-points): 2 s on 4 vCPUs (AMD EPYC).", "Together these used 23 vCPU-minutes."]}}